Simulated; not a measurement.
{"film": "amorphous In–Ti oxide (In:Ti = 5:1)", "defect": "a proton", "series": "Protons in whole cells of amorphous oxides, from film to film", "method": "Plane-wave PAW DFT in our DFT code, at the one k-point (¼, ¼, ¼) and at the film's own fixed lattice. r²SCAN found the structures, with the middle of a smooth cutoff at 330 eV in the searches and then at 540 eV. HSE06, DD-PBE0 and HISS are single points at those structures, at 510 eV. DD-PBE0 has 1/ε∞ = 0.24 of exact exchange, by the film's calculated ε∞, and HISS is a double range-separated hybrid. An even number of electrons was relaxed without spin, and then tested for a lower magnetic state in r²SCAN, but in the hybrids' single points only where Ti has about a fifth or more of r²SCAN's highest filled level. \"HSE06, relaxed\" has each structure converged again in HSE06. The search alone was at the k-point (½, ½, ½). A site is named by the metals about its O in the perfect film. The proton was relaxed from three starts on every O, and from more on the lower ones, with no anneal of the film. The hydride was relaxed in holes throughout the cell, and again about the lowest. No search was made for single electrons on one or two Ti ions, which r²SCAN may not hold. A minimum or a hop wasn't kept if its atoms that move over 0.5 Å are 20 or more, and form a chain across the cell, and so join their own images. A glass can relax for good when it's disturbed. So at low or limiting minima the defect was undone and the film relaxed, and any gain of over 0.05 eV was added back there, and at each minimum that is nearer to that film than to the first. That test can miss a gain, so a low site may still owe some of its depth to one. It can also find a gain that a form hadn't taken, which puts that form too high. At −1, H was also searched throughout the cell as a hydroxyl beside two electrons that metals trap, mostly by drawing two metals together as the O between them made way, or by making room for a lone pair on any Sn, Sb or Ge. That search was at (¼, ¼, ¼), and passed over any form whose undoing left the glass itself lower. Each such form has its own correction for images. It had no hops, so how fast it arises is unknown. The table's energies are r²SCAN single points at 540 eV on the search's structures. An O's lowest minimum may also be one that the search for hops came upon, and the low sites were searched hardest. The cell's lowest were relaxed again at 540 eV. A formation energy has the Fermi level at the same method's conduction edge, with the atoms at rest, counts O from ½O₂ and H from ½H₂, and has Kumagai and Oba's correction for a charge's images, as the mean over the cell's converged structures at that charge. The level is the Fermi level at which the lowest forms that were found at the two charges tie, wherever they lie in the cell. It's counted from that edge, so one in the gap is negative. Lengths, charges and harmonic wavenumbers are r²SCAN's. A metal counts as bonded to O and to H within 2.65 and 2.45 Å for In and 2.55 and 2.3 Å for Ti. A bond to O is broken or made if it passes that by 0.15 Å on both sides.", "film's_making": "The film is modelled by 6 cubic and periodic cells of 155 atoms, with no surface and no hydrogen of their own. They're fully oxidised (In at +3, Ti at +4), so no cation dopes them, and they have no carriers. A learned potential cooled each from a melt, at 30 K/ps from 1,900 to 700 K, at no pressure. Its cations began mixed at random, and cells so small can't show whether they would separate. 1 more of this film's cells was dropped for beginning to crystallise. r²SCAN relaxed the cells to zero pressure, though a cube keeps a shear stress, mostly of 1 to 2 GPa, and aged them: it put a vacancy (neutral, and +2) or a proton at each O, or a hydride beside each metal atom, relaxed, undid that and relaxed again, and kept forms that were over 0.04 eV lower with no O–O or metal–metal bond. A wider search can still find lower ones. A sputtered or ALD film isn't made so, and its structure may differ.", "known_errors": "The following tests are of the same methods in amorphous In–Ga–Zn oxides, and not in this film. In six cells of different compositions, r²SCAN's search for the proton went on with more starts at every O and about 70% more hops, which lowered the lowest site in one, by 0.06 eV. An anneal by a learned potential, of 32 ps at up to 900 K, then led to a deeper site in two, by 0.12 and 0.18 eV (9 and 15% of the long-range barrier), or in all six, by up to 0.5, if changes that span the cell count. None of those cells was of lowered density. Some of a site's depth in a hybrid may be a gain of the film's that r²SCAN lacks. The remaining tests were of defects at single sites in such films. Forms in five compositions were relaxed again in cells eight times as large, in r²SCAN at the lower cutoff and with no new search. Some bare vacancies then gave their electrons to the band, and fell by 0.4 to 1.5 eV (30% of r²SCAN's gap or more), so the small cell can hold forms that a film wouldn't. They were all three neutral ones whose filled level lay within 0.3 eV of the conduction edge, three of 13 from there to 0.7, and seven of nine at +1 within 0.6, but none of 13 deeper forms. With electrons kept at the defect, 39 levels moved by 0.05 eV (root mean square; 4% of that gap), and 81 formation energies by 0.06, but 20 others, in which more than five atoms move over 0.5 Å, by 0.18 (15%). At the same structures, 16 r²SCAN levels differed in VASP by 0.04 eV, and 40 formation energies by 0.07 (root mean squares; 3 and 5% of the gap). From each method's conduction edge, 29 levels lay on average 0.57 eV higher in r²SCAN than in the RPA with G₀W₀'s edge, and 0.40 higher in HSE06 (19 and 14% of G₀W₀'s gap). DD-PBE0's and HISS's differed from the RPA's by 2 and 5% of it (root mean squares), though their gaps are 17% wider. Those tests were made before the hydroxyl was searched at −1. With about twice the starts its energy stayed within 0.05 eV at 17 of 24 sites, fell at six, by up to 0.3 eV (about 25% of r²SCAN's gap), and rose at one, by 0.4. A site then also starts from the whole cell's other minima, which lowered about one in eight, by a median of 0.3 eV and up to 1.2. Others may be missed by as much. In cells eight times as large, 20 forms with two electrons trapped beside one H were relaxed again too. Five of the nine whose filled level lay over r²SCAN's conduction edge or within 0.3 eV of it gave them to the band, but none of 11 deeper ones. With their electrons kept, their levels moved by 0.05 eV (root mean square; 3% of r²SCAN's gap). With the hydroxyl, 13 r²SCAN levels differed in VASP by 0.02 eV (2% of the gap), and 11 lay on average 0.57 eV over the RPA's, HSE06's 0.36 over, DD-PBE0's 0.04 under and HISS's 0.06 over (19, 12, 1 and 2% of G₀W₀'s gap). The correction for images puts its whole charge at the H, which by a model of two point charges lowers its level by about 0.02 eV.", "lab_check": "Nothing that this method gives for defects in this film has been checked against measurements. Against six measured amorphous oxides with Sn or Mg, HSE06's gaps were on average 31% too narrow, and HISS's and DD-PBE0's 12 and 15% off (root mean squares). What follows is of the same method in oxides of In, Ga and Zn alone. We found no measured thermodynamic level or formation energy of this defect in an amorphous film, so those and their trends with composition are unchecked. r²SCAN and HSE06 make H a shallow donor in crystalline ZnO, In₂O₃ and β-Ga₂O₃, as H or muonium is observed to be, while DD-PBE0 and HISS put its (+1/−1) level 0.3 eV under β-Ga₂O₃'s conduction edge. In dense amorphous InGaZnO₄ each method makes the lowest H⁺ stabler than the lowest H⁻ up to the conduction edge, in all eight cells, and in HSE06 no neutral atom was stable at any of 58 sites, as measured carriers and muons imply. A hydroxyl beside two trapped electrons, which was searched after that check, is stabler than the cell's lowest H⁺ at the edge in one of them in DD-PBE0 and HISS, and in none in r²SCAN or HSE06. With no bar set, H⁻'s filled level there (at the 50 or so sites where it stood out from the valence band) was on average 27% shallower in HSE06 than a measured state that grows with H but may be OH's, and 3 to 6% deeper in HISS and DD-PBE0. Five of hydrogen's harmonic wavenumbers in crystalline ZnO and In₂O₃ were 5.3% from measured ones in r²SCAN (root mean square, with the stretches' anharmonicity taken out), which just misses our bar of 5%. HSE06's gap of amorphous InGaZnO₄ is 21% under measured ones, and DD-PBE0's and HISS's are 8 to 9% over.", "cell": {"name": "cell 4", "atoms": "In50 Ti10 O95", "side_Å": 12.6, "film's_density_g/cm³": 6.37, "defects_per_cm³": "5e+20"}, "table_in_r²SCAN": {"columns": "the O and its metals; and at its lowest minimum, H's distances to that O and to the next in Å, the furthest move of an atom of the film in Å, and the energy. Energies are in eV, over the table's lowest.", "rows": ["60 In3Ti 0.992 1.65 1.6 0.00", "61 In3Ti 0.994 1.60 0.5 1.12", "62 In3Ti 0.979 1.92 0.5 1.00", "63 In3 0.969 2.36 0.3 0.66", "64 In2Ti 1.006 1.65 0.2 0.11", "65 In3Ti 0.975 1.96 0.6 0.80", "66 In2Ti 0.979 2.20 0.3 0.24", "67 In3Ti 1.004 1.57 0.3 0.93", "68 In5 1.021 1.56 0.7 1.22", "69 In3Ti 1.023 1.67 0.6 1.22", "70 In2Ti 0.971 2.36 0.3 0.60", "71 In4 1.001 1.75 0.5 1.20", "72 In3 0.975 2.21 0.4 0.46", "73 In4 0.985 1.79 0.5 0.73", "74 In2Ti 0.990 1.84 0.7 0.74", "75 In2Ti 0.980 1.94 0.3 0.74", "76 In2Ti 1.011 1.63 0.3 0.56", "77 In4 1.023 1.54 0.5 0.92", "78 In4 0.979 2.08 0.3 0.84", "79 In4 1.013 1.60 0.5 0.46", "80 In3Ti 0.991 1.74 1.0 0.55", "81 In3Ti 1.008 1.52 0.7 0.85", "82 In4 0.988 1.93 0.5 1.28", "83 In4 0.976 2.27 0.5 1.19", "84 InTi2 1.017 1.54 0.8 0.99", "85 In3 0.972 2.28 0.3 0.39", "86 In3 0.994 1.82 0.3 0.33", "87 In4 1.001 1.70 0.9 0.46", "88 In4 0.975 1.99 0.2 0.52", "89 In4 0.996 1.85 0.9 0.99", "90 In2Ti 0.978 1.99 0.2 0.51", "91 In4 0.973 1.95 0.3 0.63", "92 In3 0.990 1.82 0.3 0.47", "93 In3 0.976 2.12 0.2 0.66", "94 In3Ti 1.001 1.66 0.3 0.52", "95 In4 1.011 1.61 0.5 1.17", "96 In3Ti 0.991 1.76 0.5 1.72", "97 In4 1.033 1.45 1.1 0.71", "98 In3Ti 0.975 1.99 0.7 0.80", "99 InTi2 0.971 2.07 1.0 0.80", "100 In2Ti 0.982 1.68 0.2 0.44", "101 In4 0.978 2.13 1.1 0.98", "102 In2Ti 0.997 1.69 0.4 0.64", "103 In4 1.006 1.70 0.4 0.96", "104 InTi2 1.013 1.56 0.6 1.20", "105 In3Ti 0.969 2.07 0.9 1.03", "106 In2Ti 1.038 1.46 1.6 0.52", "107 In3 1.003 1.74 0.4 0.33", "108 In3Ti 0.978 1.91 0.4 0.66", "109 In2Ti 0.984 1.81 0.4 0.52", "110 In3Ti 0.997 1.67 0.6 1.45", "111 In3Ti 0.996 1.68 0.7 0.38", "112 In2Ti 0.968 2.17 0.6 0.75", "113 In4 1.005 1.67 1.0 0.60", "114 In4 1.001 1.73 0.8 1.01", "115 In3 1.002 1.67 0.2 0.53", "116 In4 0.964 2.06 0.6 1.00", "117 In2Ti 1.005 1.67 0.3 0.14", "118 In3 1.025 1.55 1.0 0.66", "119 In3 0.983 2.15 0.3 0.37", "120 In3Ti 1.046 1.46 0.5 1.22", "121 InTi2 0.983 1.77 0.4 1.33", "122 In2Ti 0.998 1.67 0.3 0.56", "123 In4 0.978 2.22 0.4 1.51", "124 In3Ti 0.985 1.77 0.5 0.80", "125 In4 1.011 1.55 0.3 0.79", "126 In2Ti 0.967 2.29 0.9 0.61", "127 InTi2 0.982 1.76 1.4 0.29", "128 In2Ti 0.995 1.80 0.3 0.85", "129 In3Ti 1.009 1.57 0.4 1.22", "130 In4 0.982 2.09 0.9 1.01", "131 In4 0.974 2.03 0.7 1.01", "132 In3 0.969 2.33 0.3 0.42", "133 In2Ti 0.969 2.22 0.2 0.41", "134 In3 0.995 1.70 0.6 0.81", "135 In3 0.968 2.55 0.4 0.72", "136 In2Ti 1.000 1.65 0.9 0.27", "137 In4 0.990 1.72 0.6 1.45", "138 In4 0.977 2.25 0.5 1.06", "139 In4 0.979 2.19 0.6 0.85", "140 In2Ti 0.995 1.78 0.6 0.55", "141 In2Ti 0.977 2.12 0.6 0.51", "142 In4 0.997 1.69 0.7 1.04", "143 In4 0.992 1.86 0.4 0.84", "144 In2Ti 1.026 1.54 0.4 0.91", "145 In3 0.975 2.14 0.7 0.55", "146 In4 1.004 1.70 0.6 0.77", "147 In3Ti 0.987 1.70 0.6 0.64", "148 In3 0.973 2.23 0.4 0.58", "149 In2Ti 1.022 1.56 1.5 0.57", "150 In3Ti 0.987 1.72 0.7 0.60", "151 In4 1.029 1.52 1.0 0.66", "152 In4 1.013 1.65 0.4 1.26", "153 In4 0.978 2.10 0.8 0.73", "154 In3Ti 1.007 1.51 0.6 0.78"], "mean_eV": 0.76, "standard_deviation_eV": 0.33, "mean_by_metals_eV": {"In3": "0.53 at 15 sites", "In2Ti": "0.53 at 22 sites", "In3Ti": "0.87 at 21 sites", "InTi2": "0.92 at 5 sites", "In4": "0.92 at 31 sites"}}, "cell's_gap_eV": {"r²SCAN": 1.74, "HSE06": 2.7, "DD-PBE0": 3.32, "HISS": 3.63, "HSE06, relaxed": 2.75}, "lowest_at_charge_+1": [{"site": "O 60 (In3Ti)", "its_metals_in_the_perfect_film_(and_how_many_O_each_has)": "Ti at 1.84 Å (5 O), In at 2.24 Å (6 O), In at 2.24 Å (6 O), In at 2.48 Å (6 O)", "hydrogen_is": "a hydroxyl", "hydrogen": [{"nearest_O_Å": 0.992, "next_O_Å": 1.65, "between_those_O_Å": 2.59, "nearest_O's_metals": "In at 2.19 Å (6 O), In at 2.25 Å (6 O), In at 2.35 Å (6 O)", "Bader_charge_e": 0.61}], "H's_wavenumbers_cm⁻¹": [3154, 1145, 865], "film's_change": {"furthest_move": "Ti by 1.61 Å", "move_over_0.5_Å": "1 Ti, 8 O and 3 In", "bonds_broken": "6 In–O and 3 Ti–O", "bonds_made": "7 In–O and 3 Ti–O"}, "atoms_within_3.5_Å_xyz": "H 0.00 0.00 0.00; O -0.34 0.43 0.83; O 0.92 -1.01 -0.92; O 0.87 1.65 -1.39; In 1.32 1.86 0.97; Ti 1.09 0.01 -2.43; In -0.43 -2.67 -0.37; In -0.56 -1.17 2.41; O 0.94 -2.52 1.31; O -0.73 0.07 -2.90; O -2.11 1.96 -0.95; In 2.60 -1.45 0.60; In -2.43 1.44 1.17; O 2.96 0.61 0.68; In -2.58 -0.03 -1.74; Ti -0.53 2.84 -1.55; O -1.86 -2.02 -1.81; O -1.91 -2.41 1.22; O -0.06 3.37 0.20; O 1.01 -0.04 3.35", "formation_energy_eV": {"r²SCAN": -1.0, "HSE06": -0.88, "DD-PBE0": -0.6, "HISS": -0.66, "HSE06, relaxed": -0.84}, "notes": ["This site came from another search of the cell, and was added once this one had ended. No hop from it or form at −1 about it was tried here, so the long-range barrier and D hold only once it's in equilibrium with the other sites. The lowest way out of it that a search at a single site found was 1.36 eV high in r²SCAN.", "With this form undone and the film converged, the film gains 0.09 eV in r²SCAN, 0.01 eV in HSE06, 0.02 eV in DD-PBE0 and 0.01 eV in HISS. Only a gain in the search's r²SCAN is added back.", "Here or in a minimum beside it the film itself has relaxed for good, for which 0.10 eV, from the search, was added to every method's energy."]}, {"site": "O 64 (In2Ti)", "its_metals_in_the_perfect_film_(and_how_many_O_each_has)": "Ti at 1.89 Å (5 O), In at 2.12 Å (6 O), In at 2.19 Å (6 O)", "hydrogen_is": "a hydroxyl", "hydrogen": [{"nearest_O_Å": 1.005, "next_O_Å": 1.65, "between_those_O_Å": 2.66, "nearest_O's_metals": "Ti at 2.16 Å (5 O), In at 2.20 Å (6 O), In at 2.30 Å (6 O)", "Bader_charge_e": 0.62}], "H's_wavenumbers_cm⁻¹": [2916, 1176, 1097], "film's_change": {"furthest_move": "O by 0.25 Å"}, "atoms_within_3.5_Å_xyz": "H 0.00 0.00 0.00; O -0.49 0.28 -0.83; O 0.70 -0.37 1.45; O 1.76 1.79 -0.32; Ti 0.89 1.61 -1.82; In -2.32 1.22 -0.05; O -2.18 -0.32 1.50; In 1.16 1.72 1.71; In -0.95 -1.72 -1.87; In -0.81 -1.94 1.75; O -0.40 -2.78 -0.11; O -1.07 2.08 1.66; O 2.87 -0.66 -0.05; Ti 2.15 -1.64 1.33; O 1.43 0.10 -2.72; O -2.87 -1.50 -1.05; O -0.72 2.65 -2.11", "formation_energy_eV": {"r²SCAN": -0.89, "HSE06": -0.77, "DD-PBE0": -0.49, "HISS": -0.46, "HSE06, relaxed": -0.72}}], "lowest_H⁻_at_charge_−1,_from_161_starts": [{"hydrogen_is": "H on metal", "hydrogen": [{"nearest_O_Å": 2.247, "its_metals": "In at 1.79 Å (5 O), In at 1.93 Å (5 O), In at 2.16 Å (5 O)", "Bader_charge_e": -0.47}], "H's_wavenumbers_cm⁻¹": [1788, 895, 720], "film's_change": {"furthest_move": "O by 2.40 Å", "move_over_0.5_Å": "18 O and 5 In", "bonds_broken": "11 In–O and 2 Ti–O", "bonds_made": "16 In–O and 1 Ti–O"}, "atoms_within_3.5_Å_xyz": "H 0.00 0.00 0.00; In 1.17 -1.34 0.24; In -0.54 1.47 1.13; In -1.72 -1.01 -0.85; O -1.84 1.11 -0.66; O 2.59 0.27 -0.11; O -0.77 -2.49 0.33; O 0.60 2.66 -0.29; O -1.57 -0.01 2.29; O 0.84 -1.23 2.44; O 1.20 -2.07 -1.74; In -0.52 2.03 -2.10; O 1.22 0.94 -2.62; O -1.19 -0.62 -2.79", "formation_energy_eV": {"r²SCAN": 0.93, "HSE06": 0.57, "DD-PBE0": 0.31, "HISS": -0.01, "HSE06, relaxed": 0.53}}, {"hydrogen_is": "H on metal", "hydrogen": [{"nearest_O_Å": 2.504, "its_metals": "In at 1.75 Å (5 O)", "Bader_charge_e": -0.38}], "H's_wavenumbers_cm⁻¹": [1663, 700, 639], "film's_change": {"furthest_move": "In by 0.34 Å", "bonds_broken": "1 In–O", "bonds_made": "1 In–O"}, "atoms_within_3.5_Å_xyz": "H 0.00 0.00 0.00; In 0.08 1.04 1.41; O 2.01 0.70 -1.32; O -1.38 -0.15 -2.13; O 1.20 -2.25 -0.18; In -0.10 -1.84 -1.84; O -1.18 -0.81 2.21; O -1.10 2.47 0.19; In -0.23 -2.43 1.33; O 2.14 -0.06 1.81; In 2.75 -0.84 -0.13; In -1.08 2.08 -2.00; O -1.48 -2.93 -0.50; O 1.87 2.42 1.39", "formation_energy_eV": {"r²SCAN": 1.0, "HSE06": 0.8, "DD-PBE0": 0.52, "HISS": 0.38, "HSE06, relaxed": 0.78}}], "level_(+1/−1)_with_H⁻_alone_at_−1,_from_the_conduction_edge_eV": {"r²SCAN": 0.97, "HSE06": 0.73, "DD-PBE0": 0.46, "HISS": 0.32, "HSE06, relaxed": 0.68}, "methods_agree_on_its_sign": true, "lowest_hydroxyls_beside_two_trapped_electrons_at_charge_−1,_from_249_starts": [{"hydrogen_is": "a hydroxyl", "hydrogen": [{"nearest_O_Å": 0.977, "next_O_Å": 2.07, "between_those_O_Å": 3.03, "nearest_O's_metals": "In at 2.25 Å (6 O), In at 2.29 Å (6 O), In at 2.57 Å (7 O)", "Bader_charge_e": 0.57}], "trapped_electrons": {"of_the_highest_filled_level": "In with 4 O has 20% (and gains 0.63 e), In with 4 O has 17% (and gains 0.48 e)", "closest_of_those_metals": "In–In at 2.79 Å, against 3.73 in the perfect film"}, "H's_wavenumbers_cm⁻¹": [3511, 996, 766], "film's_change": {"furthest_move": "O by 2.79 Å", "move_over_0.5_Å": "8 O and 4 In", "bonds_broken": "12 In–O and 1 Ti–O", "bonds_made": "13 In–O"}, "atoms_within_3.5_Å_xyz": "H 0.00 0.00 0.00; O 0.15 0.96 0.12; O -0.77 -1.87 -0.45; In -2.45 -0.47 -0.24; In 1.72 0.60 1.74; O 2.54 0.11 -0.26; O 0.61 -1.20 2.26; In 1.61 1.04 -1.99; In -1.31 2.25 1.27; O -2.15 0.40 1.90; O 1.11 -1.08 -2.46; In 2.29 -2.02 -0.95; O -2.60 1.80 -0.48; O -0.31 1.51 -2.87; O -2.23 -0.51 -2.43; O 0.30 2.11 2.73", "formation_energy_eV": {"r²SCAN": 0.23, "HSE06": 0.22, "DD-PBE0": -0.09, "HISS": 0.21, "HSE06, relaxed": 0.21}, "notes": ["It came from the search at a single site, whose runs are in that one's record.", "The film doesn't go back once this form is undone, but in r²SCAN stays 1.39 eV over where it began, which could hide a gain of its own."]}, {"hydrogen_is": "a hydroxyl", "hydrogen": [{"nearest_O_Å": 0.968, "next_O_Å": 2.19, "between_those_O_Å": 3.07, "nearest_O's_metals": "In at 2.10 Å (4 O), In at 2.13 Å (5 O)", "Bader_charge_e": 0.59}], "trapped_electrons": {"of_the_highest_filled_level": "In with 5 O has 17% (and gains 0.56 e), In with 4 O has 17% (and gains 0.54 e)", "closest_of_those_metals": "In–In at 2.90 Å, against 3.46 in the perfect film"}, "H's_wavenumbers_cm⁻¹": [3673, 869, 520], "film's_change": {"furthest_move": "O by 1.96 Å", "move_over_0.5_Å": "6 O and 2 In", "bonds_broken": "6 In–O and 1 Ti–O", "bonds_made": "9 In–O and 1 Ti–O"}, "atoms_within_3.5_Å_xyz": "H 0.00 0.00 0.00; O 0.60 -0.43 0.62; O -0.60 1.71 -1.22; O -2.31 0.19 0.30; In -0.49 -1.18 2.25; In 2.19 -1.42 -0.39; O 1.90 0.08 -1.86; In -2.02 0.04 -1.86; In 1.54 2.10 -1.27; In -1.83 2.36 0.46; O -1.00 2.05 2.40; O 1.93 2.60 0.74; O 1.05 0.12 3.24; O -1.80 -2.70 1.14; O 1.17 -3.25 -0.34; O -1.98 -2.11 -1.95", "formation_energy_eV": {"r²SCAN": 0.79, "HSE06": 0.59, "DD-PBE0": 0.3, "HISS": 0.35, "HSE06, relaxed": 0.57}, "notes": ["The film doesn't go back once this form is undone, but in r²SCAN stays 0.62 eV over where it began, which could hide a gain of its own."]}, {"hydrogen_is": "a hydroxyl", "hydrogen": [{"nearest_O_Å": 1.039, "next_O_Å": 1.43, "between_those_O_Å": 2.46, "nearest_O's_metals": "In at 2.22 Å (6 O), In at 2.22 Å (6 O), In at 2.48 Å (4 O)", "Bader_charge_e": 0.62}], "trapped_electrons": {"of_the_highest_filled_level": "In with 4 O has 22% (and gains 0.69 e), In with 5 O has 13% (and gains 0.41 e)", "closest_of_those_metals": "In–In at 2.82 Å, against 3.01 in the perfect film"}, "H's_wavenumbers_cm⁻¹": [2286, 1296, 1200], "film's_change": {"furthest_move": "O by 1.88 Å", "move_over_0.5_Å": "3 O", "bonds_broken": "4 In–O", "bonds_made": "3 In–O and 1 Ti–O"}, "atoms_within_3.5_Å_xyz": "H 0.00 0.00 0.00; O -0.99 -0.07 0.30; O 1.39 0.11 -0.29; In -1.81 1.67 -0.81; In -0.82 0.53 2.42; In 1.97 -1.52 0.88; In -1.13 -2.32 -0.73; In 1.84 2.15 -0.44; O 0.32 -2.80 0.81; O 1.17 -0.61 2.71; O -0.05 2.84 -1.19; In 1.97 -0.67 -2.29; O 0.94 1.88 2.42; O -1.99 2.07 1.44; O 1.90 1.42 -2.56", "formation_energy_eV": {"r²SCAN": 0.99, "HSE06": 0.87, "DD-PBE0": 0.57, "HISS": 0.79, "HSE06, relaxed": 0.79}}, {"hydrogen_is": "a hydroxyl", "hydrogen": [{"nearest_O_Å": 1.028, "next_O_Å": 1.51, "between_those_O_Å": 2.54, "nearest_O's_metals": "In at 2.09 Å (5 O), In at 2.15 Å (6 O), In at 2.48 Å (6 O)", "Bader_charge_e": 0.63}], "trapped_electrons": {"of_the_highest_filled_level": "In with 4 O has 20% (and gains 0.61 e), In with 4 O has 18% (and gains 0.49 e)", "closest_of_those_metals": "In–In at 2.84 Å, against 3.73 in the perfect film"}, "H's_wavenumbers_cm⁻¹": [2503, 1319, 1104], "film's_change": {"furthest_move": "O by 2.65 Å", "move_over_0.5_Å": "6 O and 3 In", "bonds_broken": "9 In–O and 2 Ti–O", "bonds_made": "7 In–O and 1 Ti–O"}, "atoms_within_3.5_Å_xyz": "H 0.00 0.00 0.00; O -0.87 0.36 0.41; O 1.26 -0.54 -0.64; O -0.14 1.85 -1.70; In -1.98 0.66 -1.41; In 1.94 1.47 -0.91; In -1.10 -0.49 2.30; O 1.15 1.70 1.81; O 0.98 -1.18 2.30; In 1.79 -2.20 0.48; O -2.30 -1.60 -1.41; In -1.13 2.62 1.41; O 0.07 -3.35 0.46; In 1.73 -1.51 -2.55", "formation_energy_eV": {"r²SCAN": 1.0, "HSE06": 0.95, "DD-PBE0": 0.65, "HISS": 0.95, "HSE06, relaxed": 0.88}, "notes": ["The film doesn't go back once this form is undone, but in r²SCAN stays 1.27 eV over where it began, which could hide a gain of its own."]}], "that_level_with_the_lower_of_H⁻_and_a_hydroxyl_beside_two_trapped_electrons_eV": {"r²SCAN": 0.62, "HSE06": 0.55, "DD-PBE0": 0.25, "HISS": 0.32, "HSE06, relaxed": 0.52}, "methods_agree_on_that_one's_sign": true, "notes": ["The defect was undone at 58 minima of charge +1, and gains of up to 0.10 eV were added back at 7 of all 289."], "run_times": ["rough r²SCAN relaxations of a search, in our DFT code, 145 runs (155 to 156 atoms): 79 to 2,746 s each on 4 vCPUs (AMD EPYC, AMD EPYC 9755, Intel Xeon).", "r²SCAN single points at the search's sites, with the search for lower states, in our DFT code, 5 runs (156 atoms): 12 to 174 s each on one H100.", "r²SCAN relaxation and single point, in our DFT code, 15 runs (155 to 156 atoms): 234 to 1,259 s each on 8 vCPUs (AMD EPYC, AMD EPYC 9755, Intel Xeon).", "single points in HSE06, DD-PBE0, HISS, with the search for lower states, in our DFT code, 24 runs (155 to 156 atoms): 40 to 99 s each on one H100.", "HSE06 relaxation and single point, in our DFT code, 12 runs (155 to 156 atoms): 22 to 39 s each on one H100.", "single points in r²SCAN, HSE06, DD-PBE0, HISS, with the search for lower states, in our DFT code (155 atoms): 114 s on one H100.", "single points in HSE06, with the search for lower states, in our DFT code (155 atoms): 37 s on one H100.", "the whole cell's rough r²SCAN force constants, by finite differences, in our DFT code, 17 runs (156 atoms): 103 to 162 s each on one H100.", "r²SCAN saddle search and single point, in our DFT code, 11 runs (156 atoms): 289 to 924 s each on 8 vCPUs (AMD EPYC, AMD EPYC 9755, Intel Xeon).", "HSE06 saddle search and single point, in our DFT code, 11 runs (156 atoms): 29 to 46 s each on one H100.", "the molecule H₂ in each method, in our DFT code (2 atoms): 312 s on 8 vCPUs (Intel Xeon).", "r²SCAN force constants by finite differences, in our DFT code, 11 runs (156 atoms): 179 to 576 s each on 8 vCPUs (AMD EPYC, AMD EPYC 9755)."]}